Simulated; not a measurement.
{"formula": "ZrSiO4", "space_group": "I4_1/a", "property": "orbital make-up of the electronic states", "method": {"name": "r²SCAN, with Löwdin's projections of the states", "program": "our DFT code", "known_error": "In our tests on 61 crystals, our DFT code and VASP agreed within 0.05 eV on a centre and 1 point on a share nine times in ten, but another choice of orbitals often changes a share by 10 to 60% of itself, and typically moves a centre by 0.1 eV, or by 0.3 for an early metal's d and 0.7 for a metal's p."}, "notes": ["Our DFT code projects the states on free atoms' orbitals, made orthogonal by Löwdin's method, and our own script averages over energy, so counts and shares are approximate.", "A shell's centre is the mean energy of the middle 80% of its filled states, over all its element's atoms, and its marks are the means around their 10% and 90% points. Its count includes its share of the bonds, so a formally empty shell has one too.", "What a shell has below the lowest energy that is counted, as in the 2s bands of N, O and F, is left out, so its count can be short.", "Energies are from the valence-band top, and states are counted down to −12 eV. A shell may have gaps between its marks, so its centre is a mean and needn't be a level. Weight in a distant band can pull a mark far out, and the centre too.", "The shares of the highest filled and the lowest empty state are means over any states that are degenerate with them. Those within 0.3 eV can differ, since a flatter band nearby can outweigh that state.", "The rest of the states lies in shells that aren't named, such as most elements' outer s, or in no orbital, as between the atoms. Most metals' empty p shells aren't projected on, so their neighbours' counts and shares take in part of that weight.", "The remaining notes are on the crystal's structure and ground state.", "The measured crystal that matches it was made under high pressure, and may be only metastable at normal pressure.", "A real form can lie above another if it is made at high pressure or temperature. DFT can also misrank two forms, as r²SCAN puts rutile above anatase, and hcp Co above bcc.", "The gap in r²SCAN is typically 20 to 30% too narrow, by our tests."], "values": {"filled_shells": {"Zr 4d": {"electrons_per_atom": 1.7, "centre_eV": -3.75, "lower_mark_eV": -6.1, "upper_mark_eV": -1.4}, "Si 3p": {"electrons_per_atom": 0.8, "centre_eV": -4.66, "lower_mark_eV": -5.7, "upper_mark_eV": -2.7}, "O 2p": {"electrons_per_atom": 5.0, "centre_eV": -2.84, "lower_mark_eV": -5.7, "upper_mark_eV": -0.5}}, "shares_within_0.3_eV_of_the_valence_band_top_percent": {"O 2p": 97, "Zr 4d": 1, "Si 3p": 1, "the rest": 1}, "shares_within_0.3_eV_of_the_conduction_band_bottom_percent": {"Zr 4d": 85, "O 2p": 10, "Si 3p": 1, "the rest": 4}, "shares_of_the_highest_filled_state_percent": {"O 2p": 98, "the rest": 1}, "shares_of_the_lowest_empty_state_percent": {"Zr 4d": 85, "O 2p": 8, "Si 3p": 1, "the rest": 5}}, "structure": {"origin_choice": 2, "cell": {"a": 4.739, "c": 10.534}, "sites": [["Zr", "4a", 0, 0.25, 0.125], ["Si", "4b", 0, 0.25, 0.625], ["O", "16f", 0.157, 0.0087, 0.2977]], "relaxed_in": "r²SCAN", "starting_structure": "a measured one from the Crystallography Open Database"}, "ground_state": {"method": "r²SCAN", "program": "our DFT code", "energy_above_hull_meV_per_atom": 69, "magnetic_order": "none"}, "notes_on_the_results": {"notes": ["The remaining notes are on the crystal's structure and ground state.", "The crystal lies 69 meV per atom above another structure of this formula, a measured one (COD 9002555) in space group I4_1/amd."]}, "run_times": {"this_property": ["Our DFT code, r²SCAN single point with density of states (12 atoms, 6×6×6 k-mesh, 13×13×13 k-mesh for the density of states): 9 s on 16 vCPUs (AMD EPYC)."]}}